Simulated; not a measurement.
{"formula": "Y7Ir2Te2", "space_group": "Imm2", "property": "optical response and colour of a metal", "method": {"name": "r²SCAN", "program": "dft", "known_error": "In our tests on 21 metals, its reflectance near 633 nm missed the measured one by 4 percentage points in the median, but by 19 to 28 in copper, TiN and AuAl₂, and in an earlier test by 38 in VN."}, "notes": ["The spectrum is that of independent particles, without local fields or spin–orbit coupling. The free electrons' damping isn't calculated, but taken as 0.1 eV. The transitions between bands are smeared by 0.1 eV, and their lifetimes, which would smooth peaks and dips, are left out.", "A reflectance is a flat surface's at normal incidence, and the colour is that of its mirror reflection in daylight. They and ε are means over polarisations. The film is free-standing and has that mean ε, and the sunlight is AM1.5G. The sphere is far smaller than the wavelength, and a value for a range is a mean over photon energy. The dip is the lowest clear local minimum from 390 to 750 nm, and its place is only rough.", "The lowest plasmon is taken as the first energy at which ε₁ rises through zero with an ε₂ under 2, or under 5 if that zero is sharp. The strongest peak of energy loss can lie far higher. Over 8 eV ε₁ often grazes zero, so the plasmon can be many eV wide, and another zero could have counted. Its energy hasn't been tested against measurement."], "values": {"unscreened_plasma_energy_of_free_electrons_eV": 1.37, "least_unscreened_plasma_energy_over_polarisations_eV": 0.79, "polarisation_of_plasmon_and_onset": "along a", "lowest_plasmon_eV": 14.36, "interband_onset_eV": null, "reflectance_percent": {"450 nm": 36, "550 nm": 37, "633 nm": 44, "650 nm": 45}, "permittivity_at_633_nm": {"ε1": 1.1, "ε2": 12}, "dip_in_reflectance": {"wavelength_nm": 500, "reflectance_percent": 35}, "interband_ε2": {"0.5 eV": 45, "0.75 eV": 32, "1 eV": 31, "1.25 eV": 26, "1.5 eV": 16, "2 eV": 12, "3 eV": 10, "5 eV": 7.6}, "colour_CIELAB": {"L*": 68, "a*": 6, "b*": 4, "C*": 7}, "sunlight_absorbed_by_an_opaque_piece_percent": 52, "daylight_through_a_10_nm_film_percent": 42, "width_of_hyperbolic_range_eV": 0.0, "absorption_of_a_small_sphere_in_water_um2_per_um3": {"400 to 700 nm": 17, "700 to 1350 nm": 6.9}, "mean_interband_ε2_from_800_to_2500_nm": 29}, "structure": {"cell": {"a": 3.969, "b": 15.741, "c": 9.519}, "sites": [["Y", "2a", 0, 0, 0], ["Y", "4d", 0, 0.1305, 0.4135], ["Y", "4d", 0, 0.3141, 0.6241], ["Y", "4d", 0, 0.3547, 0.2677], ["Ir", "4d", 0, 0.2392, 0.9247], ["Te", "2a", 0, 0, 0.6615], ["Te", "2b", 0, 0.5, 0.759]], "relaxed_in": "r²SCAN", "starting_structure": "a calculated one, made by putting other elements into a structure from the Materials Project or the Crystallography Open Database and relaxing it with the learned potential PET-OMat"}, "ground_state": {"method": "r²SCAN", "program": "dft", "energy_above_hull_meV_per_atom": 0, "magnetic_order": "none"}, "notes_on_the_results": {"notes": ["The free electrons' plasma energy is 1.37 eV (2.0 along a, 0.8 along b and 1.1 along c). The plasmon is given for light polarised along a, where the crystal conducts best. That polarisation's ε₁ first rises through zero at 0.37 eV, but with an ε₂ of 54 that is too damped to count as a plasmon. The lowest zero that is sharp, or has little loss, is the plasmon at 14.36 eV.", "Up to 8 eV, the mean ε₂ of the transitions between bands has a local peak of 12 at 3.7 eV. For light polarised along a, the ε₂ of the transitions between bands is already over 1 at 0.3 eV, the lowest energy that is looked at, so no onset is given. A clear window, in which it stays under 1 just above the plasmon, is looked for only where the plasmon lies under 5 eV.", "At 633 nm, by axis, ε is −0.80 + 13i along a, 3.6 + 12i along b and 0.41 + 12i along c. Depending on the polarisation, it reflects 47% along a, 41% along b and 44% along c, a contrast of 6 points.", "The absorption of a small sphere of it in water has no strong, clear peak between 0.5 and 5 eV, but rises to 57 μm² per μm³ by 5 eV. The sphere's plasmon needs ε₁ near −3.5 and a small ε₂.", "From 4.35 eV to 5.55 eV, ε₁ is negative for one polarisation and positive for another, and that is the widest of several such stretches. But to count as hyperbolic it has to be larger in size than ε₂ in both, and no such range is 0.05 eV wide. Within that stretch it comes nearest at 4.60 eV, where ε is −0.17 + 8.6i along a, −1.0 + 8.5i along b and 0.86 + 7.4i along c."]}, "run_times": {"this_property": ["r²SCAN single point with independent-particle optics (11 atoms, 216 k-points, 108-point k-mesh for the optics, 201 bands, k·p interpolation between the k-points): 2.8 min on 4 vCPUs (AMD EPYC)."]}}